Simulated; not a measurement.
{"reaction": "InH2(NH2) → InH + NH3", "what": "Reductive elimination of H–NH2 from amidodihydridoindium, in the gas", "ligands": {"NH2": "amido"}, "about": "Each species is calculated as one uncharged molecule in vacuum, in its lowest form found, whatever its form in a real solid, liquid or vapour. Molecules are chosen to fill series, and some have never been made.", "series": ["Reductive elimination of H–NH2 from MH2(NH2), in the gas", "Reductive elimination of H–X from InH2X, in the gas"], "method": {"program": "The DFT code, in Gaussian basis sets, with all electrons and scalar relativity (X2C).", "structures": "Shapes, conformers and spins were searched with the learned potential OrbMol-v2. The lowest few of each spin were then relaxed in PBE0-D3(BJ), which also gave the harmonic vibrations. That used x2c-TZVPPall on C and H, and the energies' basis on other atoms.", "energies": "Single points on those structures, each with a search for lower electronic states, in x2c-TZVPPall (quadruple zeta from K on) with added diffuse functions, and with no counterpoise correction. Open shells are unrestricted, and so is a singlet where that lowers it. Each species has the spin that is lowest in ωB97M-V, which is the main method. ωB97M(2) is a double hybrid.", "CCSD(T)": "On restricted Hartree–Fock orbitals, in x2c-TZVPPall, plus MP2's change on going to x2c-QZVPPall with added diffuse functions. Hf to Hg instead have cc-pwCVTZ-PP and cc-pwCVQZ-PP, with core potentials. The valence is correlated, with any shells just under it, and the rest is frozen. It isn't extrapolated to a complete basis.", "thermal_terms": "An ideal gas at 1 bar, of rigid rotors with PBE0-D3(BJ)'s unscaled harmonic vibrations. The entropy of modes under about 100 cm⁻¹ is damped by Grimme's formula. Only one conformer counts, so entropies and free energies of floppy molecules are rough. All the methods share these terms, and the spin–orbit shift.", "charges_and_bond_orders": "Intrinsic charges and spin populations come from the DFT code's own form of intrinsic atomic orbitals, and bond orders are Wiberg–Mayer indices in similar orbitals.", "spin_orbit_coupling": "Its shift is that of self-consistent two-component PBE0, in a triple-zeta basis with spin–orbit core potentials on heavy atoms. A light degenerate radical has its first-order lowering instead, and a free F, Cl or Br atom has its hydride's shift plus that lowering (an atom's from the DFT code's built-in PBE atom)."}, "check_against_measurements": "This reaction counts as unchecked, as the check had too few cases like it. On 16 measured enthalpies of reductive elimination (of H2, CH4, SiH4 or a halogen, mostly from groups 13 and 14), ωB97M-V is off by a mean of 11 kJ/mol (3.7%), and passes the marks that were set beforehand.", "check_of_the_search": "Of 139 random reactions that were searched again, with 2.5 times the effort and other random starts, 0 of 263 species and 2 of 32 saddles came out over 4 kJ/mol lower. The largest fall in a barrier was 41 kJ/mol (13%). The reaction enthalpies moved by a mean of 0.1 kJ/mol (0.04%). That leaves out 1 whose repeat hadn't ended.", "products_less_reactants": {"enthalpy_at_298_K_kJ_per_mol": {"ωB97M-V": 26.2, "PBE0-D3(BJ)": 21.9, "r²SCAN-D4": 32.8, "ωB97M(2)": 24.8, "CCSD(T)": 13.0}, "agreement": "The 5 values agree on its sign. They span 20 kJ/mol, or 75% of ωB97M-V's.", "its_parts_kJ_per_mol": {"ωB97M-V electronic energy": 18.6, "spin–orbit shift": 0.0, "PBE0-D3(BJ) zero-point energy": 3.9, "heating to 298 K": 3.8}, "PBE0-D3(BJ)_entropy_at_298_K_J_per_mol_K": 118, "ωB97M-V_Gibbs_energy_at_1_bar_kJ_per_mol": {"298 K": -9, "500 K": -32, "700 K": -55}, "D3(BJ)_dispersion's_part_of_PBE0's_value_kJ_per_mol": 3.6}, "barrier": {"path": "One step, in the reactant's spin, in which a hydrogen moves from the centre to the ligand, which leaves. No other mechanism was searched, and one may be faster.", "search": "It's the lowest found in 16 tries with the learned potential OrbMol-v2, refined in PBE0-D3(BJ). It was followed downhill to both sides in PBE0-D3(BJ) too.", "check_against_measurements": "This reaction counts as unchecked, as the check had too few cases like it. A check on 9 measured activation energies (of β-hydride elimination from alkyls of B, Al and Ga, and of the decay of SiH4, Si2H6 and GeH4) missed its marks, as only 5 gave a saddle in PBE0. With ωB97M-V added for such saddles, 9 of the same cases give one, and ωB97M-V is off by a mean of 10 kJ/mol (6.3%), and most on Si2H6, whose saddle lies under its products. Its changes between like molecules are 83% off, and too few are clear for a verdict.", "from_the_separate_reactants_to_the_saddle_without_tunnelling": {"enthalpy_at_298_K_kJ_per_mol": {"ωB97M-V": 219.1, "PBE0-D3(BJ)": 199.6, "r²SCAN-D4": 189.6, "ωB97M(2)": 217.6, "CCSD(T)": 204.3}, "agreement": "The 5 values agree on its sign. They span 30 kJ/mol, or 13% of ωB97M-V's.", "its_parts_kJ_per_mol": {"ωB97M-V electronic energy": 225.3, "spin–orbit shift": 0.0, "PBE0-D3(BJ) zero-point energy": -4.8, "heating to 298 K": -1.4}, "PBE0-D3(BJ)_entropy_at_298_K_J_per_mol_K": 3, "ωB97M-V_Gibbs_energy_at_1_bar_kJ_per_mol": {"298 K": 218, "500 K": 218, "700 K": 218}, "D3(BJ)_dispersion's_part_of_PBE0's_value_kJ_per_mol": -0.2}, "saddle_in_PBE0-D3(BJ)": {"imaginary_wavenumber_cm⁻¹": 1325, "breaking": [{"bond": "In–H", "length_Å": 1.779, "order": 0.7}, {"bond": "In–N", "length_Å": 2.208, "order": 0.82}], "forming": [{"bond": "N–H", "length_Å": 1.624, "order": 0.26}], "moving_hydrogen's_intrinsic_charge_e": 0.06, "centre's_intrinsic_charge_e": 0.47, "atoms_Å": "In 0.000 0.000 0.000; H -0.339 -0.679 -1.565; H -0.112 1.348 1.156; N -1.695 1.100 0.889; H -2.455 1.671 0.525; H -1.856 0.947 1.877"}}, "rates": {"method": "Transition-state theory for this one path, with no tunnelling or recrossing. It's capped where the step or its reverse would outrun the collisions of hard spheres 5 Å across. It's the forward rate alone, in the high-pressure limit, so a small molecule at a reactor's pressure can be far slower, and a surface far faster. The rates aren't checked against measurements, and an error of 10 kJ/mol changes one 8-fold at 300 °C. The methods share their entropies, whose error can be tenfold too, and isn't in the spread.", "200 °C": {"log10_of_the_rate_per_s": {"ωB97M-V": -11.1, "PBE0-D3(BJ)": -8.9, "r²SCAN-D4": -7.8, "ωB97M(2)": -10.9, "CCSD(T)": -9.4}, "spread_across_methods_in_powers_of_ten": 3.3, "in_ωB97M-V": {"set_by": "the saddle", "ΔH_kJ_per_mol": 218, "log10_of_the_prefactor_of_exp(−ΔH/RT)_per_s": 13.0}}, "300 °C": {"log10_of_the_rate_per_s": {"ωB97M-V": -6.8, "PBE0-D3(BJ)": -5.0, "r²SCAN-D4": -4.1, "ωB97M(2)": -6.6, "CCSD(T)": -5.4}, "spread_across_methods_in_powers_of_ten": 2.7, "in_ωB97M-V": {"set_by": "the saddle", "ΔH_kJ_per_mol": 217, "log10_of_the_prefactor_of_exp(−ΔH/RT)_per_s": 13.0}}, "400 °C": {"log10_of_the_rate_per_s": {"ωB97M-V": -3.8, "PBE0-D3(BJ)": -2.2, "r²SCAN-D4": -1.5, "ωB97M(2)": -3.6, "CCSD(T)": -2.6}, "spread_across_methods_in_powers_of_ten": 2.3, "in_ωB97M-V": {"set_by": "the saddle", "ΔH_kJ_per_mol": 216, "log10_of_the_prefactor_of_exp(−ΔH/RT)_per_s": 13.0}}}, "species": [{"species": "InH2(NH2)", "name": "amidodihydridoindium", "formula": "H4InN", "spin": "singlet", "starts_relaxed": {"by the learned potential": 24, "by DFT, until clearly higher": 3}, "in_PBE0-D3(BJ)": {"bonds_to_the_centre": [{"ligand": "H", "count": 2, "distances_Å": {"In–H": 1.713}, "bond_order": 0.93, "relaxed_force_constant_N_per_m": 196, "ligand's_intrinsic_charge_e": -0.18}, {"ligand": "NH2", "count": 1, "distances_Å": {"In–N": 2.009}, "bond_order": 1.03, "relaxed_force_constant_N_per_m": 306, "ligand's_intrinsic_charge_e": -0.37}], "angles_degrees": {"H–In–H": [130], "H–In–N": [115]}, "centre's_charge_e": {"intrinsic": 0.73, "Bader": 1.26}, "dipole_moment_D": 0.3, "highest_filled_level_eV": -6.99, "orbital_gap_eV": 5.84, "zero_point_energy_kJ_per_mol": 95.4, "entropy_at_298_K_J_per_mol_K": 282, "strongest_harmonic_infrared_bands_[cm⁻¹,km/mol]": [[143, 184], [356, 37], [542, 253], [693, 77], [1847, 327]], "atoms_Å": "In 0.000 0.000 0.000; H 0.043 -1.490 -0.843; H 1.155 1.263 0.074; N -1.668 0.315 1.074; H -1.846 1.141 1.620; H -2.439 -0.329 1.130"}}, {"species": "InH", "name": "indium monohydride", "formula": "HIn", "spin": "singlet", "spins_tried": ["singlet", "triplet"], "starts_relaxed": {"by the learned potential": 14, "by DFT, until clearly higher": 2}, "in_PBE0-D3(BJ)": {"bonds_to_the_centre": [{"ligand": "H", "count": 1, "distances_Å": {"In–H": 1.851}, "bond_order": 0.94, "relaxed_force_constant_N_per_m": 124, "ligand's_intrinsic_charge_e": -0.24}], "centre's_charge_e": {"intrinsic": 0.24, "Bader": 0.5}, "dipole_moment_D": 0.8, "highest_filled_level_eV": -5.7, "orbital_gap_eV": 3.95, "zero_point_energy_kJ_per_mol": 8.7, "entropy_at_298_K_J_per_mol_K": 208, "strongest_harmonic_infrared_bands_[cm⁻¹,km/mol]": [[1454, 933]], "atoms_Å": "In 0.000 0.000 0.000; H -0.971 0.899 1.295"}}, {"species": "NH3", "name": "ammonia", "formula": "H3N", "smiles": "N", "spin": "singlet"}], "run_times": ["search over shapes, conformers and spins, with the learned potential OrbMol-v2, 3 runs (2 to 6 atoms): 8 to 33 s each on 4 vCPUs (AMD EPYC).", "PBE0-D3(BJ) relaxations and vibrations, in the DFT code, 3 runs (2 to 6 atoms): 7 to 124 s each on 4 vCPUs (AMD EPYC).", "single points in four functionals, with PBE0's charges and bond orders, in the DFT code, 4 runs (2 to 6 atoms): 15 to 66 s each on 4 vCPUs (AMD EPYC).", "PBE0 single points without and with spin–orbit coupling, in the DFT code, 4 runs (2 to 6 atoms): 3 to 6 s each on 4 vCPUs (AMD EPYC).", "CCSD(T) in a triple-zeta basis, and MP2 in a quadruple-zeta one, in the DFT code, 2 runs (6 atoms): 13 to 16 s each on 8 vCPUs (AMD EPYC).", "CCSD(T) in a triple-zeta basis, and MP2 in a quadruple-zeta one, in the DFT code, 2 runs (2 to 4 atoms): 3 to 6 s each on 4 vCPUs (AMD EPYC).", "search for the saddle point, with the learned potential OrbMol-v2 (6 atoms): 102 s on 4 vCPUs (AMD EPYC).", "PBE0-D3(BJ) saddle search and vibrations, in the DFT code (6 atoms): 150 s on 4 vCPUs (AMD EPYC)."]}